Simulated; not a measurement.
{"formula": "Y2Zr3Ni2", "space_group": "C2/m", "property": "orbital make-up of the electronic states", "method": {"name": "r²SCAN, with Löwdin's projections of the states", "program": "our DFT code", "known_error": "In our tests on 61 crystals, our DFT code and VASP agreed within 0.05 eV on a centre and 1 point on a share nine times in ten, but another choice of orbitals often changes a share by 10 to 60% of itself, and typically moves a centre by 0.1 eV, or by 0.3 for an early metal's d and 0.7 for a metal's p."}, "notes": ["Our DFT code projects the states on free atoms' orbitals, made orthogonal by Löwdin's method, and our own script averages over energy, so counts and shares are approximate.", "A shell's centre is the mean energy of the middle 80% of its filled states, over all its element's atoms, and its marks are the means around their 10% and 90% points. Its count includes its share of the bonds, so a formally empty shell has one too.", "Energies are from the Fermi level, and states are counted down to −12 eV, or −17 for Y 4d and Zr 4d. A shell may have gaps between its marks, so its centre is a mean and needn't be a level. Weight in a distant band can pull a mark far out, and the centre too.", "Densities of states are of both spins, and are converged to about 5%, except beside narrow peaks and in dips. Those at the Fermi level are averaged over about 0.1 eV, so beside a steep edge they take in its tail.", "The rest of the states lies in shells that aren't named, such as most elements' outer s, or in no orbital, as between the atoms. Most metals' empty p shells aren't projected on, so their neighbours' counts and shares take in part of that weight.", "The d shell of Y is wide enough to take in part of the neighbours' states, so its weight in the filled states and at the Fermi level can be too high."], "values": {"filled_shells": {"Y 4d": {"electrons_per_atom": 2.1, "centre_eV": -1.44, "lower_mark_eV": -3.3, "upper_mark_eV": -0.2}, "Zr 4d": {"electrons_per_atom": 3.1, "centre_eV": -1.62, "lower_mark_eV": -3.3, "upper_mark_eV": -0.3}, "Ni 3d": {"electrons_per_atom": 8.8, "centre_eV": -2.45, "lower_mark_eV": -3.0, "upper_mark_eV": -1.6}}, "states_at_the_fermi_level_per_eV_per_atom": 1.09, "mean_states_per_eV_per_atom_in_ranges_from_the_fermi_level": {"−1.5 to 0 eV": 0.95, "−0.3 to 0 eV": 1.04, "0 to 0.3 eV": 1.07, "0 to 1.5 eV": 1.12}, "shares_at_the_fermi_level_percent": {"Zr 4d": 45, "Y 4d": 27, "Ni 3d": 11, "the rest": 17}, "states_at_the_fermi_level_per_eV_per_atom_of_its_element": {"Y 4d": 1.03, "Zr 4d": 1.14, "Ni 3d": 0.4}}, "structure": {"cell": {"a": 11.418, "b": 3.439, "c": 8.399, "beta": 112.34}, "sites": [["Y", "4i", 0.3444, 0, 0.2017], ["Zr", "2a", 0, 0, 0], ["Zr", "4i", 0.118, 0, 0.4307], ["Ni", "4i", 0.3513, 0, 0.7782]], "relaxed_in": "r²SCAN", "starting_structure": "a calculated one from the Alexandria database"}, "ground_state": {"method": "r²SCAN", "program": "our DFT code", "energy_above_hull_meV_per_atom": 63, "magnetic_order": "none"}, "notes_on_the_results": {"notes": ["Within 1.5 eV of the Fermi level the density of states, per eV and atom and averaged over about 0.1 eV, is highest (1.48) at +1.20 eV. Within 1.5 eV of the Fermi level it is lowest (0.60) at −1.45 eV."]}, "run_times": {"this_property": ["Our DFT code, r²SCAN single point with density of states (7 atoms, 11×11×11 k-mesh, 21×21×21 k-mesh for the density of states): 1.9 min on 16 vCPUs (AMD EPYC)."]}}